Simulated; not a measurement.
{"formula": "MnWO4", "space_group": "P2/c", "property": "surface energy and band edges", "of": {"face": "(1 1 0)", "termination": "O, with O at 1.16 Å beneath it as cut"}, "method": {"name": "r²SCAN+U (U = 1.7 eV on Mn and 3 eV on W) on a slab, with HSE06 for the band edges that are marked so", "program": "dft", "known_error": "Magnets with a gap are untested, and on ten faces of other crystals ionisation energies were on average 0.8 eV too low in r²SCAN and 0.4 eV off in HSE06, and up to 1.7 and 1.1 too low. No slab in those tests had a U."}, "notes": ["The slab was started in the crystal's magnetic order, and no other was tried at the face.", "The band edges are the crystal's own, and leave out the face's states in the gap.", "The moments are sizes, for each element's outermost atoms, however deep those lie. Each is within a sphere whose radius is about 0.4 of its atom's shortest bond, so a change in that bond at the face changes the value by that alone.", "The cut isn't flat, but goes round some atoms.", "The cut breaks 16.0 Mn–O (2.12 to 2.27 Å) bonds per nm², for the two new faces together.", "With a U, the d or f electrons at a face may have several states, and no other was sought.", "The slab is bare and stoichiometric. A learned potential (PET-OMat) chose its cut and starting positions, from which r²SCAN+U relaxed it, with its middle held. A reconstruction may have been missed.", "The values leave out spin–orbit coupling.", "The remaining notes are on the crystal's structure and ground state.", "In our tests on oxides of divalent Mn or Ni, the gap in r²SCAN with a U was mostly too narrow, by up to 1.8 eV.", "r²SCAN+U can choose the wrong magnetic order, or give one to a crystal that really has none."], "values": {"surface_energy_J_per_m2": 0.88, "ionisation_energy_eV": 7.34, "electron_affinity_eV": 4.75, "ionisation_energy_hse06_eV": 7.97, "electron_affinity_hse06_eV": 4.61, "gap_at_face_eV": 2.42, "filled_surface_states_above_valence_top_eV": 0.16, "tensile_surface_stress_averaged_over_directions_N_per_m": 1.9, "outer_atoms_move_out_from_slab_middle_A": {"O": 0.1}, "moment_within_spheres_of_topmost_atoms_μB": {"Mn": 4.07}, "their_moment_within_spheres_in_the_crystal_μB": {"Mn": 4.18}}, "structure": {"cell": {"a": 4.824, "b": 5.772, "c": 5, "beta": 91.1}, "sites": [["Mn", "2e", 0, 0.1816, 0.25], ["W", "2f", 0.5, 0.6799, 0.25], ["O", "4g", 0.2483, 0.1263, 0.6048], ["O", "4g", 0.2898, 0.3969, 0.0578]], "relaxed_in": "r²SCAN+U (U = 1.7 eV on Mn and 3 eV on W)", "starting_structure": "a measured one from the Crystallography Open Database", "slab": {"atoms": 120, "thickness_A": 18.5, "surface_cell": {"a": 5.0, "b": 15.04, "gamma": 89.3}}}, "ground_state": {"method": "r²SCAN+U", "program": "dft", "energy_above_hull_meV_per_atom": 0, "magnetic_order": "antiferromagnetic"}, "run_times": {"this_property": ["The learned potential PET-OMat, first guess at the structure, which DFT may not use (24 atoms): 10 s on 4 vCPUs (Intel Xeon).", "The learned potential PET-OMat, screening and relaxations of candidate slabs, 4 runs: from 2.0 min (at most 96 atoms, 1 face) to 8.7 min (at most 200 atoms, 4 faces) on 16 vCPUs, summing to 17 min.", "r²SCAN+U relaxation in a fixed cell (48 atoms, 8 k-points, spin-polarised, cell with vacuum, 5 steps): 4.0 min on 4 vCPUs (Intel Xeon Platinum 8259CL).", "r²SCAN+U relaxation in a fixed cell, 5 runs (spin-polarised, cell with vacuum): from 69 s (72 atoms, 6 k-points, 7 steps) to 4.3 min (120 atoms, 8 k-points, 7 steps) on 16 vCPUs (AMD EPYC), summing to 13 min.", "r²SCAN+U single point, 2 runs (spin-polarised): 24 s (24 atoms, 75 k-points) and 7.6 min (48 atoms, 15 k-points, cell with vacuum) on 4 vCPUs.", "r²SCAN+U single point, 10 runs (spin-polarised): from 13 s (24 atoms, 63 k-points) to 2.2 min (120 atoms, 10 k-points, cell with vacuum) on 16 vCPUs (AMD EPYC), summing to 8.0 min.", "r²SCAN+U single point with band energies, 3 runs (spin-polarised, cell with vacuum): from 92 s (72 atoms, 15 k-points, bands at 22 k-points) to 5.5 min (120 atoms, 10 k-points, bands at 22 k-points) on 16 vCPUs (AMD EPYC), summing to 10 min.", "r²SCAN+U single point with band energies (24 atoms, 30 k-points, bands at 1 k-point, spin-polarised): 25 s on 4 vCPUs (AMD EPYC).", "HSE06 single point with band energies (24 atoms, 30 k-points, bands at 4 k-points, spin-polarised): 33 s on 16 vCPUs (AMD EPYC 9R05).", "HSE06 single point, 2 runs (spin-polarised, cell with vacuum): 31 min (48 atoms, 6 k-points) and 60 min (72 atoms, 3 k-points) on 16 vCPUs (AMD EPYC).", "HSE06 single point (72 atoms, 4 k-points, spin-polarised, cell with vacuum): 54 min on 32 vCPUs (AMD EPYC).", "Together these used 67 vCPU-hours.", "These runs were for 3 cuts of its faces together."]}}